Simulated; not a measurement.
{"formula": "YS", "space_group": "Fm-3m", "property": "relaxed structure and ground state", "method": {"name": "r²SCAN0", "program": "dft", "in_general": "The crystal is relaxed with density functional theory in a plane-wave PAW code, using r²SCAN0, a hybrid of r²SCAN with a quarter of exact exchange, with spin. DFT starts from a learned potential's guess (PET-MAD or PET-OMat) where that lies near the starting structure, and from the starting structure too where the guess goes far. A few collinear magnetic orders are tried wherever a moment survives, and the relaxation keeps the starting symmetry unless such an order lowers it. All this is at 0 K, for perfectly ordered crystals, without zero-point energy, spin–orbit coupling, a Hubbard U or long-range dispersion forces. Here r²SCAN relaxes each crystal first and searches its magnetic orders. r²SCAN0 then relaxes it again on a coarser k-mesh, and its energy is corrected to the usual mesh by the change that r²SCAN shows between the two. In HSE06, where we tested it, that leaves an error of about 2 meV per atom in an insulator, and up to 20 in a metal. Where both functionals give a crystal no moments and a gap of over 0.15 eV, and r²SCAN shows that the coarser mesh displaces its structure, that is corrected in the same way."}, "notes": ["r²SCAN0 began from r²SCAN's result, and ran on a coarser k-mesh. Its energy is corrected to the usual mesh by the change that r²SCAN shows between the two, which in a metal leaves it uncertain by 5 to 20 meV per atom."], "values": {"volume_Å3_per_atom": 20.88, "density_g_per_cm3": 4.81, "formation_energy_eV_per_atom": -2.275, "band_gap_eV": 0.0, "magnetic_order": "none"}, "structure": {"cell": {"a": 5.508}, "sites": [["Y", "4a", 0, 0, 0], ["S", "4b", 0.5, 0.5, 0.5]], "relaxed_in": "r²SCAN0", "starting_structure": "a measured one from the Crystallography Open Database", "before_relaxation": {"space_group": "Fm-3m", "cell": {"a": 5.487}, "sites": [["Y", "4a", 0, 0, 0], ["S", "4b", 0.5, 0.5, 0.5]]}}, "measured": ["Measured at an unlisted temperature: a = 5.487 Å (High Temperature Science 2, 398, 1970; COD 1539528). The relaxed volume is 1.1% larger."], "notes_on_the_results": {"notes": ["Relaxed YS: space group Fm-3m, 2 atoms in the primitive cell, 20.88 Å³ per atom, 4.81 g/cm³", "Neighbours: Y has 6 S at 2.75 Å [YS₆ octahedron]. S has 6 Y at 2.75 Å. The shortest Y–Y distance is 3.89 Å.", "Formation energy: −2.275 eV per atom, from hcp Y (space group P6_3/mmc, antiferromagnetic in the lowest state that our search found in r²SCAN0, unlike the real metal) and orthorhombic S₈ (space group Fddd).", "Magnetism: no moments. No lower state with moments came from a search in r²SCAN. r²SCAN0 wasn't started with opposed spins, with which it often opens a gap in a salt whose d levels are partly filled. So such a state may lie lower.", "r²SCAN had relaxed the crystal to 21.09 Å³ per atom.", "Band gap (r²SCAN0): none, so it is a metal."]}, "run_times": {"this_calculation": ["r²SCAN single point, 6 runs (2 atoms): from 1 s (1,024 k-points) to 6 s (11×11×11 k-mesh, spin-polarised, light settings) on 4 vCPUs, summing to 18 s.", "r²SCAN relaxation, 2 runs (2 atoms, 4 steps): 6 s (13×13×13 k-mesh) and 10 s (17×17×17 k-mesh) on 4 vCPUs (Intel Xeon).", "r²SCAN+U single point, 9 runs: from 1 s (2 atoms, 11×11×11 k-mesh, light settings) to 13 s (4 atoms, 864 k-points, spin-polarised, light settings) on 4 vCPUs (AMD EPYC), summing to 39 s.", "r²SCAN0 relaxation (2 atoms, 1,024 k-points, 4 steps): 2.5 min on 16 vCPUs (Intel Xeon).", "Together these used 45 vCPU-minutes."]}}